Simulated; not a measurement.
{"material": "amorphous Y₀.₉Sc₀.₁O₁.₅ on 4H-SiC", "family": "amorphous insulators on GaN and silicon carbide", "design": {"channel": "4H-SiC", "host": "Y", "guest": "Sc", "share": 0.1, "nitrogen": 0}, "what": "one cell of amorphous Y₀.₉Sc₀.₁O₁.₅", "formula": "Sc4Y36O60", "method": "Quenched from the melt with the learned potential PET-MAD, which also gave the vibrations, and relaxed with its cell in r²SCAN (our DFT code). The gap with vibrations is from one snapshot, so its difference from the gap at rest is noisy. A gap is at Γ. It passes over one filled level for every 20 anions, and up to as many empty ones that are spread over fewer than ten atoms. The optical permittivity is from r²SCAN in VASP.", "check_against_measurements": {"summary": "Barriers for holes were compared with 18 photoemission values from three groups, mostly of simple oxides on GaN. A change of insulator within one group's values was 0.63 eV off, against 1.03 eV for predicting no change, but among the metal oxides alone it was hardly better than predicting no change. Barriers for electrons failed the same check (1.6 eV off, no better than no change), and oxynitrides, the interface's own dipole and the other properties are unchecked.", "properties": {"barrier for holes": {"bar": "missed, with an error in a change of 0.63 eV, where 0.5 was allowed and predicting no change gives 1.03", "least_change_taken_as_resolved": "0.65 eV"}}, "failed": {"barrier for electrons": "an error in a change of 1.63 eV, against a bar of 0.50 and 1.60 for predicting no change"}}, "known_limit": "Against 12 measured cases on GaN and SiC, ten of this method's conduction edges were within about 0.8 eV, as often high as low. MgO's was about 3 eV too low, and that of an oxide of Al and Ti 1.5 eV too high. So a change in the barrier for electrons between insulators was no better than predicting none.", "caveats": ["By our own rule, a cell is partly crystallised if its cations' strongest Bragg peak is over half a perfect crystal's. Glassy ones have 0.15 to 0.4 of it, and some lie between.", "The hybrid's gaps of these glasses can miss those of real films by about 2 eV either way. Silica's is 9.9 eV against a measured 8.9 (Afanas'ev and Stesmans, 2000), and MgO's barriers on GaN are 2.3 eV for holes and 0.1 for electrons, against a measured 1.2 and 2.8 (Supardan and colleagues, 2019)."], "quench_ps": 13.8, "partly_crystallised": false, "density_g_cm3": 4.769, "optical_permittivity_zz": 3.73, "gap_ev": {"r2scan": 3.702, "hse06": 4.693, "dielectric_dependent_pbe0": 5.587, "dielectric_dependent_pbe0_with_vibrations": 5.348}, "cations": {"Sc": {"anions_around": 5.5, "median_bond_angstrom": 2.126}, "Y": {"anions_around": 6.194, "median_bond_angstrom": 2.283}}, "largest_force_left_ev_angstrom": 0.023, "structure_from_learned_potential": {"lattice_angstrom": [[11.491, 0.0, 0.0], [0.0, 11.491, 0.0], [0.0, 0.0, 11.491]], "sites_fractional": [["O", 0.6642, 0.1819, 0.5954], ["Y", 0.7117, 0.2004, 0.2195], ["Y", 0.8434, 0.9171, 0.7865], ["Y", 0.2596, 0.2622, 0.1152], ["O", 0.4099, 0.944, 0.7127], ["O", 0.1512, 0.2931, 0.5437], ["O", 0.3964, 0.3854, 0.5153], ["Y", 0.0742, 0.447, 0.6466], ["Y", 0.0256, 0.1544, 0.7045], ["Y", 0.3572, 0.5072, 0.8967], ["O", 0.9707, 0.326, 0.761], ["O", 0.4219, 0.1164, 0.5377], ["Y", 0.2688, 0.0054, 0.585], ["Y", 0.7575, 0.4249, 0.0266], ["O", 0.5699, 0.4709, 0.9574], ["O", 0.8628, 0.1177, 0.3238], ["O", 0.6005, 0.6112, 0.408], ["O", 0.8126, 0.3629, 0.2014], ["Y", 0.7827, 0.0652, 0.4953], ["O", 0.9782, 0.8203, 0.9001], ["Y", 0.6122, 0.6496, 0.9666], ["Sc", 0.9987, 0.8805, 0.5372], ["O", 0.6158, 0.104, 0.3661], ["O", 0.6382, 0.8579, 0.357], ["O", 0.3236, 0.8856, 0.4302], ["Y", 0.0738, 0.9783, 0.9979], ["O", 0.7824, 0.815, 0.1388], ["Y", 0.8408, 0.6235, 0.7335], ["O", 0.8258, 0.6462, 0.357], ["Y", 0.0022, 0.3936, 0.1896], ["O", 0.7724, 0.053, 0.101], ["O", 0.9483, 0.4045, 0.3787], ["Y", 0.7888, 0.3325, 0.6469], ["O", 0.134, 0.5236, 0.2872], ["O", 0.4538, 0.6873, 0.8695], ["O", 0.0886, 0.7689, 0.4159], ["O", 0.0155, 0.9364, 0.1778], ["Y", 0.3271, 0.049, 0.875], ["O", 0.9984, 0.5675, 0.0841], ["O", 0.2152, 0.6463, 0.9319], ["O", 0.4153, 0.6831, 0.6061], ["Y", 0.3282, 0.296, 0.6796], ["Y", 0.8958, 0.7096, 0.0317], ["O", 0.7025, 0.0411, 0.8458], ["Y", 0.0201, 0.2055, 0.4101], ["O", 0.9016, 0.2109, 0.5576], ["Sc", 0.8552, 0.9509, 0.2398], ["O", 0.1683, 0.5507, 0.5189], ["O", 0.6675, 0.5503, 0.149], ["Sc", 0.127, 0.7493, 0.8206], ["O", 0.3846, 0.577, 0.0896], ["O", 0.215, 0.8865, 0.9052], ["Y", 0.6441, 0.713, 0.2431], ["O", 0.9187, 0.0039, 0.6383], ["O", 0.8003, 0.5864, 0.923], ["O", 0.8939, 0.5057, 0.5964], ["O", 0.8805, 0.7781, 0.6361], ["O", 0.6984, 0.804, 0.8728], ["O", 0.1548, 0.8281, 0.6507], ["Y", 0.642, 0.9322, 0.0118], ["O", 0.5457, 0.7788, 0.0929], ["O", 0.1058, 0.0221, 0.4655], ["O", 0.6629, 0.4017, 0.5206], ["O", 0.6001, 0.3414, 0.2938], ["O", 0.956, 0.0671, 0.8707], ["Y", 0.7322, 0.7564, 0.4946], ["Y", 0.7399, 0.4675, 0.3525], ["Y", 0.1972, 0.5996, 0.1281], ["Y", 0.2401, 0.3955, 0.3938], ["O", 0.4008, 0.3301, 0.0014], ["Y", 0.3621, 0.79, 0.0144], ["Y", 0.4959, 0.4259, 0.1473], ["O", 0.6318, 0.9191, 0.5907], ["Y", 0.5267, 0.5295, 0.5744], ["O", 0.3595, 0.3455, 0.2557], ["Y", 0.8096, 0.1777, 0.9378], ["O", 0.1289, 0.2651, 0.2667], ["O", 0.4617, 0.4204, 0.7514], ["Y", 0.0507, 0.4425, 0.9124], ["Y", 0.5382, 0.261, 0.4553], ["O", 0.1674, 0.4111, 0.0556], ["Y", 0.2515, 0.7205, 0.5273], ["O", 0.2103, 0.1038, 0.0204], ["O", 0.2348, 0.7899, 0.1628], ["O", 0.46, 0.9572, 0.9697], ["O", 0.2134, 0.1231, 0.7248], ["O", 0.6594, 0.6534, 0.6572], ["O", 0.6494, 0.2604, 0.0423], ["Y", 0.999, 0.5873, 0.412], ["O", 0.9265, 0.3273, 0.005], ["O", 0.2115, 0.4116, 0.7862], ["O", 0.4479, 0.1862, 0.7997], ["Y", 0.5097, 0.9604, 0.4347], ["Y", 0.5647, 0.0716, 0.7066], ["Sc", 0.5453, 0.3139, 0.8845], ["O", 0.7196, 0.3119, 0.8266], ["Y", 0.5225, 0.7849, 0.7212], ["O", 0.03, 0.5956, 0.7836], ["O", 0.8658, 0.8993, 0.4195], ["Y", 0.1641, 0.8952, 0.3024]]}, "structure_after_r2scan": {"lattice_angstrom": [[11.392, -0.168, -0.096], [-0.168, 11.642, 0.116], [-0.096, 0.116, 11.398]], "sites_fractional": [["O", 0.6658, 0.1812, 0.5909], ["Y", 0.7122, 0.2007, 0.2185], ["Y", 0.8399, 0.9167, 0.7854], ["Y", 0.2564, 0.2639, 0.1161], ["O", 0.4121, 0.9415, 0.7181], ["O", 0.1513, 0.2929, 0.5484], ["O", 0.3966, 0.3806, 0.5165], ["Y", 0.0711, 0.4452, 0.6445], ["Y", 0.0264, 0.1552, 0.7071], ["Y", 0.3561, 0.5068, 0.8971], ["O", 0.9678, 0.3221, 0.763], ["O", 0.4244, 0.1099, 0.5367], ["Y", 0.2697, 0.0022, 0.5892], ["Y", 0.7585, 0.4279, 0.0271], ["O", 0.5712, 0.4719, 0.9572], ["O", 0.864, 0.1169, 0.3233], ["O", 0.5985, 0.6061, 0.4044], ["O", 0.8126, 0.3652, 0.2034], ["Y", 0.7818, 0.0635, 0.496], ["O", 0.9747, 0.8173, 0.9013], ["Y", 0.6121, 0.651, 0.9653], ["Sc", 0.9991, 0.8811, 0.5367], ["O", 0.6139, 0.103, 0.3636], ["O", 0.632, 0.8533, 0.3572], ["O", 0.3218, 0.8871, 0.4315], ["Y", 0.0735, 0.9758, 0.9971], ["O", 0.7799, 0.8175, 0.1374], ["Y", 0.8419, 0.6217, 0.7328], ["O", 0.8269, 0.649, 0.3574], ["Y", 0.0029, 0.3954, 0.1925], ["O", 0.7725, 0.0554, 0.1013], ["O", 0.9506, 0.4078, 0.3826], ["Y", 0.789, 0.33, 0.6432], ["O", 0.1385, 0.525, 0.2886], ["O", 0.4517, 0.6862, 0.866], ["O", 0.0876, 0.7693, 0.4162], ["O", 0.0148, 0.9318, 0.1769], ["Y", 0.3287, 0.0511, 0.881], ["O", 0.999, 0.5666, 0.0859], ["O", 0.2156, 0.6483, 0.9307], ["O", 0.4212, 0.6854, 0.5967], ["Y", 0.3239, 0.2971, 0.6816], ["Y", 0.8976, 0.7103, 0.042], ["O", 0.7035, 0.0416, 0.8444], ["Y", 0.0238, 0.1983, 0.4123], ["O", 0.9029, 0.2094, 0.5572], ["Sc", 0.8546, 0.9528, 0.2382], ["O", 0.1701, 0.551, 0.5205], ["O", 0.6717, 0.5524, 0.1504], ["Sc", 0.1235, 0.7503, 0.8209], ["O", 0.388, 0.5755, 0.0898], ["O", 0.2135, 0.8886, 0.9047], ["Y", 0.6395, 0.7117, 0.2424], ["O", 0.9232, 0.0028, 0.6375], ["O", 0.8011, 0.5934, 0.925], ["O", 0.8907, 0.5057, 0.596], ["O", 0.8813, 0.7787, 0.6376], ["O", 0.6882, 0.808, 0.8668], ["O", 0.1559, 0.8267, 0.6511], ["Y", 0.6425, 0.9324, 0.0109], ["O", 0.5451, 0.7761, 0.0879], ["O", 0.1079, 0.0209, 0.4618], ["O", 0.6588, 0.4017, 0.5203], ["O", 0.6015, 0.3382, 0.2915], ["O", 0.9546, 0.0662, 0.8726], ["Y", 0.7334, 0.755, 0.4928], ["Y", 0.7394, 0.4689, 0.3521], ["Y", 0.2012, 0.5997, 0.1282], ["Y", 0.2399, 0.3963, 0.3949], ["O", 0.3993, 0.3296, 0.002], ["Y", 0.3623, 0.7893, 0.0101], ["Y", 0.4963, 0.4264, 0.1478], ["O", 0.6367, 0.9229, 0.5917], ["Y", 0.5262, 0.5284, 0.5742], ["O", 0.3591, 0.3449, 0.2585], ["Y", 0.8101, 0.1813, 0.9353], ["O", 0.1278, 0.2679, 0.2694], ["O", 0.4579, 0.4233, 0.7526], ["Y", 0.0503, 0.4446, 0.9116], ["Y", 0.5354, 0.2593, 0.4531], ["O", 0.1694, 0.4144, 0.0561], ["Y", 0.2519, 0.7217, 0.5294], ["O", 0.2122, 0.1024, 0.0253], ["O", 0.2368, 0.7879, 0.1629], ["O", 0.4586, 0.9611, 0.9803], ["O", 0.2145, 0.1203, 0.7255], ["O", 0.6606, 0.6535, 0.656], ["O", 0.6526, 0.261, 0.0389], ["Y", 0.0013, 0.5883, 0.4103], ["O", 0.9251, 0.3299, 0.0074], ["O", 0.2084, 0.4109, 0.7876], ["O", 0.4495, 0.1875, 0.7979], ["Y", 0.5095, 0.9584, 0.4336], ["Y", 0.5631, 0.0733, 0.7057], ["Sc", 0.5447, 0.317, 0.8832], ["O", 0.7173, 0.3145, 0.8225], ["Y", 0.5267, 0.7852, 0.7187], ["O", 0.0314, 0.5937, 0.7797], ["O", 0.8634, 0.9001, 0.419], ["Y", 0.1666, 0.8929, 0.3002]]}, "run_times": ["r²SCAN and HSE06 on the channel's crystal in our DFT code (8 atoms): 8 s on 16 vCPUs (Intel Xeon).", "melt, quench and vibrations of the glass with PET-MAD, 6 runs (100 atoms): 819 to 1,998 s each on 4 vCPUs (AMD EPYC, Intel Xeon).", "r²SCAN relaxation of the glass in our DFT code, 6 runs (100 atoms): 170 to 833 s each on 16 vCPUs (AMD EPYC, Intel Xeon).", "levels of the glass in our DFT code, once with HSE06 and twice with dielectric-dependent PBE0, 6 runs (100 atoms): 193 to 390 s each on 16 vCPUs (AMD EPYC).", "melt and quench of the insulator on the channel with PET-MAD, 10 runs (275 atoms): 743 to 4,496 s each on 16 vCPUs (AMD EPYC, Intel Xeon).", "r²SCAN relaxation of the stack in our DFT code, 10 runs (371 atoms): 189 to 1,110 s each on 16 vCPUs (AMD EPYC, Intel Xeon)."]}